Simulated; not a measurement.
{"fragment": "Mo(PF3)6", "formula": "MoP6F18", "covered_by": "PF3*, 3 in the cell, or 1.7 a nm²", "face": "Mo(110)", "about": "Part of a network of reactions for the thermal atomic layer deposition of Mo on itself. The slab was cut from the crystal at rev-vdW-DF2's lattice (a = 3.149 Å), and is 6.7 Å thick, with its lowest 50% of atoms held. In rev-vdW-DF2's tests of this slab with Cl, CO and an adatom, a finer k-mesh than the energies' moved an energy of adsorption by up to 0.03 eV (1.5%), a wider cell (where the site was the same) by 0.02 eV (0.8%), and more held layers by 0.02 eV (0.9%), where the percentages are of those energies' mean size. ", "method": "Plane-wave PAW DFT in our DFT code. rev-vdW-DF2 made the structures and vibrations, from starts that learned potentials proposed, and r²SCAN+rVV10, optB88-vdW and RPBE are single points on those structures. optB88-vdW is close kin to rev-vdW-DF2, so their agreement shows little. RPBE has no dispersion, so it binds large fragments too weakly, to the slab and to each other. A star marks what is adsorbed. Energies are electronic, with no zero-point energy unless they say so. PET-MAD ran with D3 dispersion. The slab is Mo100, with its lowest 50 atoms held, in a cell of 1.75 nm² by 27.5 Å, with a dipole correction. Its k-mesh is 2×2 shifted for structures and 3×3 for energies, which are extrapolated from a Gaussian smearing of 0.2 eV. Each energy had a search for lower electronic states. rev-vdW-DF2's also tested for a magnet, and the other methods have spin only where it found one. In a bond or a structure the slab's atoms are marked (s) and the layer's (l), and z is from the slab's highest atom under the layer alone. Atoms count as bonded within 1.22 times the sum of their covalent radii plus 0.1 Å, and hollows of different stacking aren't told apart. Wavenumbers are with the slab held still, so by the reduced mass the stretch of a bond to one of its atoms is too low, by up to about half where that atom is much the lighter. The layer is held still too, so the stretch of a heavy atom's bond to one of its light atoms can be several times too low. The layer's copies are spectators, and whatever the equation names is added to them. Every structure has that same count, which stay whole on the slab but are arranged anew, and its energy is taken against the layer alone, as its own search arranged it, which needn't be the lowest way. What is added can squeeze the spectators into the rest of a small cell, which can cost more than on a wide face at this coverage. Only a metal atom that is added, bare or in a complex, may bond to spectators, and not if one of its ligands is their like. Any other bond to one counts as another species, and so as another step. Whether such a layer would form, or last at a process's temperature, isn't tested here.", "the_layer_alone_in_rev-vdW-DF2": {"copies_by_their_bonds": {"P to 2 Mo": 2, "P to 1 Mo": 1}}, "known_errors": ["Against 9 binding energies of H, O and small molecules on Ru, Rh and Ir, derived from measurements, the mean absolute error was 0.33 eV (29% of the mean size) in rev-vdW-DF2, 0.49 (43%) in r²SCAN+rVV10, 0.33 (29%) in optB88-vdW and 0.29 (25%) in RPBE. In rev-vdW-DF2, all of them were too strong. RPBE's error is mostly that of NH₃ and two alkanes, which it binds too weakly or not at all. In rev-vdW-DF2, 7 differences between them of over 0.2 eV (0.61 on average) were 25% off, and 100% had the right sign. So rev-vdW-DF2 missed our pass mark (0.2 eV and 25%, with differences under 50% off and 85% right in sign). Trends between faces are barely tested. No measured case had a halogen, a precursor or a large ligand, or was on Mo or a compound.", "In all 26 whole reactions that were checked against tabulated enthalpies (of metal halides, carbonyls and RuO₄), all four methods put the way from the gaseous precursor to the film too far uphill, by a mean 1.6 to 1.9 eV a molecule (47% to 57% of the mean size). Their spread doesn't show this error, and how it's shared among the steps is unknown.", "That check is of clean faces. Among spectators only two values were checked, water's binding among O on Ru and CO's barrier to burning among O on Rh (with 0.44 of a layer, against the measured 0.5), and the mean absolute error was 0.18 eV (20% of the mean size) in rev-vdW-DF2, 0.33 (37%) in r²SCAN+rVV10, 0.18 (21%) in optB88-vdW and 0.27 (30%) in RPBE. These are too few for a pass.", "A lower arrangement may exist. A fragment that is no step's reactant has seldom had such a start.", "Of 161 random states and tops on covered faces, a search twice as long from another seed found one lower by over 0.1 eV for 29 (18%), by 1.12 eV at most, and only a higher one for 25. It found one for 1 of the 2 that had none.", "In 14 random cases with no spin in the narrower cells, VASP's r²SCAN+rVV10 gave the saddles' heights over their two ends within 0.008 eV of this program's on average (1.0% of their mean size), and 0.04 eV at worst."], "search": "The learned potential PET-MAD relaxed 56 starts, and then 32 changes to the lowest. The starts brought the free molecule down onto the layer or into a hole in it, or took its poses from the clean face, so a lower form may lie behind a barrier. Another learned potential relaxed the lowest again. DFT relaxed 4 of the proposed structures.", "reaction": "Mo(PF3)6(g) → Mo(PF3)6*", "its_energy_eV": {"covered": {"rev-vdW-DF2": -0.61, "r²SCAN+rVV10": -0.82, "optB88-vdW": -0.93, "RPBE": 0.32, "range": "1.25 eV, 187% of their mean size (0.32 eV without RPBE)", "signs": "differ, but only by RPBE's"}, "clean": {"rev-vdW-DF2": -0.44, "r²SCAN+rVV10": -0.66, "optB88-vdW": -0.65, "RPBE": 0.37}}, "rise_from_the_clean_face_eV": {"rev-vdW-DF2": -0.17, "r²SCAN+rVV10": -0.16, "optB88-vdW": -0.28, "RPBE": -0.05, "range": "0.23 eV, 139% of their mean size (0.12 eV without RPBE)", "signs": "agree"}, "in_rev-vdW-DF2": {"bonded": "no bond to the slab", "bonded_on_the_clean_face": "no bond to the slab", "bonds_to_the_slab_Å": "none, and the nearest contact is 3.18 Å", "own_bonds_Å": {"Mo1–P3": 2.36, "F2–P3": 1.58, "P3–F4": 1.57, "P3–F5": 1.58, "Mo1–P7": 2.37, "F6–P7": 1.58, "P7–F8": 1.58, "P7–F9": 1.57, "Mo1–P11": 2.37, "F10–P11": 1.58, "P11–F12": 1.57, "P11–F13": 1.58, "Mo1–P15": 2.36, "F14–P15": 1.59, "P15–F16": 1.58, "P15–F17": 1.58, "Mo1–P19": 2.38, "F18–P19": 1.58, "P19–F20": 1.58, "P19–F21": 1.57, "Mo1–P23": 2.36, "F22–P23": 1.57, "P23–F24": 1.59, "P23–F25": 1.58}, "bader_charge_e": -0.13, "bader_charges_e": {"Mo1": 0.62, "F2": -0.79, "P3": 2.26, "F4": -0.79, "F5": -0.79, "F6": -0.82, "P7": 2.27, "F8": -0.79, "F9": -0.79, "F10": -0.79, "P11": 2.27, "F12": -0.79, "F13": -0.79, "F14": -0.82, "P15": 2.24, "F16": -0.79, "F17": -0.81, "F18": -0.79, "P19": 2.28, "F20": -0.79, "F21": -0.78, "F22": -0.78, "P23": 2.23, "F24": -0.82, "F25": -0.81}, "work_function_eV": {"the_layer_alone": 5.26, "with_it": 4.99}, "wavenumbers_cm-1": "7 9 13 16 18 19 20 24 29 38 41 47 53 59 59 72 76 79 83 84 90 167 168 170 192 193 196 197 198 199 202 203 204 210 213 215 314 316 316 339 343 344 354 355 358 359 361 363 404 404 405 464 465 475 478 480 505 767 774 791 796 803 804 808 815 820 824 828 834 838 846 851 859 864 910", "to_the_nearest_spectators_Å": ["F17–F(l) 3.09", "F16–F(l) 3.09", "P7–F(l) 3.72"], "structure_Å": "Mo1 0.00 0.00 5.67; F2 1.53 2.60 7.25; P3 0.14 2.14 6.67; F4 -0.76 2.53 7.90; F5 -0.15 3.41 5.78; F6 -0.36 -2.28 3.11; P7 0.03 -2.14 4.64; F8 1.40 -2.92 4.58; F9 -0.87 -3.30 5.20; F10 1.30 -0.29 8.81; P11 1.49 -0.81 7.33; F12 3.04 -0.58 7.22; F13 1.52 -2.36 7.64; F14 -1.33 1.94 3.13; P15 -1.67 0.84 4.23; F16 -2.88 1.59 4.89; F17 -2.50 -0.13 3.30; F18 -1.55 -1.87 8.11; P19 -1.80 -0.73 7.04; F20 -3.05 -1.38 6.33; F21 -2.56 0.28 7.97; F22 3.13 1.16 4.88; P23 1.77 0.67 4.26; F24 2.38 -0.36 3.21; F25 1.56 1.88 3.26; F(l) -3.34 -3.10 3.11; F(l) -5.47 1.85 3.21; F(l) 0.10 -5.55 3.18"}, "run_times": ["a search for a fragment's layers with the learned potential PET-MAD (156 atoms): 5,656 s on 16 vCPUs (Intel Xeon).", "anneals by molecular dynamics, and relaxations with a learned potential, and not DFT (112 atoms): 34 s on one shared H100.", "relaxations with a learned potential, and not DFT, 2 runs (112 to 137 atoms): 2 to 4 s each on one shared H100.", "rev-vdW-DF2 relaxation of a slab in our DFT code, 8 runs (112 to 137 atoms): 220 to 913 s each on 16 vCPUs (AMD EPYC, Intel Xeon).", "rev-vdW-DF2 single point on a slab in our DFT code, with a search for lower electronic states, 2 runs (112 atoms): 70 to 520 s each on 16 vCPUs (AMD EPYC).", "a search for a fragment's poses with the learned potential PET-MAD (125 atoms): 867 s on 16 vCPUs (AMD EPYC).", "a search for a fragment's poses among spectators with the learned potential PET-MAD (137 atoms): 1,088 s on 16 vCPUs (Intel Xeon).", "a run of our DFT code that needed more memory, 2 runs (112 to 137 atoms): 216 to 326 s each on 16 vCPUs (AMD EPYC).", "rev-vdW-DF2 single point on a slab in our DFT code, with a search for lower electronic states, 2 runs (112 to 137 atoms): 251 to 285 s each on 32 vCPUs (AMD EPYC).", "r²SCAN+rVV10 single point on a slab in our DFT code, with a search for lower electronic states, 2 runs (112 to 137 atoms): 398 to 1,160 s each on 16 vCPUs (AMD EPYC, Intel Xeon).", "optB88-vdW single point on a slab in our DFT code, with a search for lower electronic states, 2 runs (112 to 137 atoms): 135 to 156 s each on 16 vCPUs (AMD EPYC).", "RPBE single point on a slab in our DFT code, with a search for lower electronic states, 2 runs (112 to 137 atoms): 99 to 171 s each on 16 vCPUs (AMD EPYC).", "rev-vdW-DF2 force constants of an adsorbate by finite differences in our DFT code, 5 runs (137 atoms): 1,060 to 2,611 s each on 16 vCPUs (AMD EPYC, Intel Xeon)."]}